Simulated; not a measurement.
{"material": "amorphous Si₄₆Se₅₄", "nominal_atomic_percent": {"Se": 54.0, "Si": 46.0}, "how_its_cells_were_made": "A learned potential (a NEP) cooled 6 melts of about 100 atoms (starting temperature 1200 K) at 0.7 K/ps, under 0.3 GPa, and another, PET-MAD, annealed them. VASP, in r²SCAN+rVV10 without spin, then relaxed each glass's atoms and volume at 0 K. The melts were cooled under a load, which was chosen to bring six trial glasses near their measured densities. So fast a quench leaves more disorder than a real glass has, and the composition may really crystallise or unmix.", "cell": "Number 2 of 6. One cell's values scatter about the glass's.", "atoms_in_the_cell": {"Se": 54, "Si": 46}, "structure": {"method": "A learned potential's quench, last relaxed in r²SCAN+rVV10 by our DFT code.", "cubic_cell_side_angstrom": 13.996, "positions_angstrom": {"Se": [[7.61, 1.27, 4.33], [12.85, 7.27, 2.46], [0.03, 2.54, 8.55], [3.36, 9.66, 7.35], [5.24, 0.16, 1.85], [8.78, 2.15, 7.44], [3.55, 1.61, 8.96], [5.64, 5.3, 11.65], [13.94, 8.68, 8.82], [6.63, 1.92, 10.66], [5.68, 11.8, 10.68], [9.44, 7.66, 1.53], [1.57, 6.55, 6.18], [1.24, 9.47, 0.49], [7.33, 2.99, 0.34], [9.55, 4.07, 11.08], [10.26, 10.4, 9.71], [11.31, 4.38, 0.47], [12.0, 12.65, 12.08], [13.88, 9.86, 5.58], [2.17, 11.52, 10.24], [12.87, 1.18, 0.39], [5.26, 8.97, 12.99], [0.95, 13.47, 6.63], [10.39, 7.18, 5.1], [11.63, 10.51, 0.72], [8.48, 7.81, 11.94], [3.19, 12.4, 13.58], [9.11, 13.74, 10.12], [4.41, 0.29, 5.48], [4.37, 3.31, 3.08], [1.97, 2.97, 5.92], [12.7, 13.1, 3.53], [9.7, 4.09, 3.63], [10.86, 6.91, 9.01], [3.14, 11.03, 3.7], [12.66, 4.37, 5.96], [1.12, 0.85, 11.9], [10.36, 13.07, 6.84], [6.78, 11.71, 4.76], [5.78, 7.73, 9.32], [8.34, 9.3, 7.07], [10.41, 10.48, 4.25], [5.18, 4.27, 6.83], [8.61, 11.16, 12.92], [6.49, 9.2, 2.4], [4.43, 6.06, 1.27], [3.88, 2.49, 12.92], [9.14, 13.64, 1.21], [6.79, 5.89, 4.1], [1.46, 0.88, 3.2], [13.34, 4.41, 11.18], [1.04, 5.56, 13.96], [12.12, 7.58, 12.7]], "Si": [[9.1, 5.44, 9.3], [3.75, 12.73, 11.38], [0.88, 13.38, 10.17], [3.4, 6.84, 4.82], [8.24, 6.4, 13.85], [6.01, 13.72, 3.96], [10.53, 4.97, 5.55], [12.6, 13.21, 9.93], [11.55, 2.96, 11.11], [7.32, 6.49, 10.51], [5.03, 10.19, 0.87], [4.78, 4.94, 4.67], [1.46, 0.77, 8.45], [6.67, 7.7, 7.21], [10.41, 8.19, 7.15], [5.33, 12.43, 0.39], [12.42, 9.65, 7.33], [7.07, 5.52, 6.37], [12.13, 1.46, 9.32], [6.02, 3.18, 12.43], [10.69, 12.68, 4.39], [10.94, 1.36, 7.28], [12.26, 2.15, 5.45], [6.13, 7.48, 0.56], [11.64, 11.65, 8.37], [6.82, 12.55, 12.52], [0.49, 1.29, 5.27], [8.97, 4.42, 7.2], [3.32, 1.05, 11.19], [2.98, 7.37, 2.55], [4.76, 8.48, 5.92], [7.91, 0.51, 11.9], [3.05, 9.59, 1.86], [12.92, 5.5, 13.14], [12.89, 3.02, 1.95], [1.31, 8.68, 6.96], [3.19, 1.85, 4.35], [12.58, 10.61, 2.94], [11.5, 8.25, 0.82], [0.89, 7.36, 1.4], [8.98, 1.47, 13.78], [9.97, 12.0, 11.31], [5.19, 10.12, 4.25], [11.21, 2.29, 13.37], [9.51, 0.47, 3.33], [11.1, 2.24, 3.4]]}}, "density": {"method": "The volume that VASP's r²SCAN+rVV10 gave after the learned potential's quench.", "known_error": "It was about 4% under the measured density in 32 chalcogenide glasses and films.", "g_per_cm3": 3.37}, "thermal_conductivity": {"method": "Calculated by the harmonic theory of Allen and Feldman, in r²SCAN+rVV10 without spin, by our plane-wave PAW DFT code. That relaxed the cell's atoms again at its volume, to 0.003 eV/Å, and found its force constants by perturbation theory, at 300 eV and Γ. They were interpolated to 4×4×4 wavevectors, with the long-ranged forces of the Born charges. A mode's diffusivity sums its couplings to the others by the heat flux, and we gave that sum's delta function a Gaussian's standard deviation of 0.58 meV, which is four spacings of the lower half of the modes. The modes have Bose–Einstein statistics, and the structure is frozen at every temperature. Anharmonicity, the long free paths of sound waves, any electrons' heat and a film's interfaces are left out.", "known_error": "It usually reads low, and it failed its check on changes. For about 35 chalcogenide glasses and films at room temperature, it gave a median of about 0.75 of the measured value, and 0.6 to 1.15 for eight in ten. Most bulk selenides read about 0.7, as did Ge₂Sb₂Te₅, the best-measured film, while one laboratory's films and two Te-rich glasses mostly read high. It followed the changes among bulk Ge–Ga–Se glasses, but among like tellurides it did worse than assuming none. Other temperatures are unchecked, and many such glasses soften or crystallise below 600 K.", "at_300_k_w_per_m_k": 0.219, "along_x_y_and_z_at_300_k_w_per_m_k": [0.249, 0.206, 0.201], "by_temperature_w_per_m_k": {"100 K": 0.172, "150 K": 0.194, "200 K": 0.206, "250 K": 0.214, "300 K": 0.219, "400 K": 0.224, "500 K": 0.227, "600 K": 0.228}}, "dielectric_response": {"method": "Perturbation theory in r²SCAN+rVV10 by our DFT code, on one shifted k-point, with the ions' part from the harmonic modes at Γ. One soft mode can dominate that part in a cell.", "known_error": "These weren't checked against measurements, and defect levels in a quenched cell's gap can inflate them. In 99 chalcogenide cells the electronic constant was a median 6% above that of a method in VASP, and the static one 9%.", "electronic_dielectric_constant": 6.54, "static_dielectric_constant": 8.76, "mean_born_charges_e": {"Se": -1.37, "Si": 1.61}}, "run_times": ["r²SCAN+rVV10 relaxation, perturbation theory with a field and Allen–Feldman sums in our DFT code (100 atoms): 767 s on 16 vCPUs (AMD EPYC)."]}